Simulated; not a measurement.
{"formula": "BaSrTi2O6", "space_group": "Fm-3m", "property": "an insulator's band gap by Slater's half-occupation idea, a semilocal stand-in for GW", "method": {"name": "the DFT-1/2 method, starting from the crystal as relaxed in r²SCAN", "program": "VASP 6.6.1; Quantum ESPRESSO 7.5 for the free atoms' tabulated potentials", "run_in": "PBEsol-1/2", "in_general": "Ferreira, Marques and Teles's method (2008) adds to PBEsol the change in an atom's potential on losing half an electron, cut off to give the widest gap. It is self-consistent, without spin–orbit coupling. Against Tran and Blaha's measured gaps (2017), ours average 0.3 eV too wide for 32 semiconductors (at worst 1.0), and too narrow for five wide-gap oxides (0.5), seven wide-gap halides (1.0), and copper(I) oxide and halides (0.9). Quantum ESPRESSO's atomic code gives that change in the potential, and VASP the levels. Our own scripts trim the change, add it to the PAW data, choose the shells and radii, and find the band edges.", "caveats": ["Its base functional and its rule for d shells were kept here partly because the alternatives overshot measured gaps further, and this crystal may have been among those compared.", "The real crystal has Ba and Sr at random. This is an ordered cubic model of it, in which they alternate."]}, "values": {"band_gap_in_PBEsol-1/2_in_eV": 3.39, "excess_of_the_least_direct_gap_over_the_band_gap_in_PBEsol-1/2_in_eV": 0}, "structure": {"cell": {"a": 7.905}, "sites": [["Ba", "4a", 0, 0, 0], ["Sr", "4b", 0.5, 0.5, 0.5], ["Ti", "8c", 0.25, 0.25, 0.25], ["O", "24d", 0, 0.25, 0.25]], "relaxed_in": "r²SCAN", "starting_structure": "a guess, made by putting Sr on some of the Ba sites of a supercell of BaTiO3"}, "notes_on_the_results": {"notes": ["Band gap in PBEsol-1/2, by VASP, on the structure that r²SCAN gave: 3.39 eV, direct, at Γ.", "In plain PBEsol, the valence top's projection on the atoms' orbitals is 99% O p. Half an electron was taken from O 2p.", "The radius was scanned on a coarser k-mesh, where plain PBEsol gives a gap of 1.78 eV. With O 2p's potential cut off at 1.24, 1.45 and 1.70 Å, the gap is 3.18, 3.39 and 3.21 eV, so 1.46 Å was taken, at the peak of a curve through those.", "With the correction, the projection is 100% O p at the valence top, and 96% Ti d at the conduction bottom.", "Band gap in r²SCAN itself, by our DFT code in the ground state: 2.21 eV, direct, at Γ."]}, "run_times": {"this_calculation": ["VASP, PBEsol-1/2 ground state and band-edge search, with the coarser runs that choose the correction (10 atoms, 4×4×4 k-mesh): 77 s on 16 vCPUs (Intel Xeon)."]}}